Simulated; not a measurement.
{"formula": "YScAgAl", "space_group": "F-43m", "property": "relaxed structure and formation energy", "method": {"name": "r²SCAN", "program": "dft", "known_error": "On alloys and other crystals with few anions or none in our tests, it missed measured formation enthalpies by 0.05 eV per atom and volumes by 1.5% on average. Its competing phases and elements may have used any of our builds. Put on one zero, their energies agreed within 0.13 meV per atom in nine of ten, but about one magnetic run in fifty ended in another state."}, "notes": ["A learned potential took the relaxation's first steps, and DFT finished it. No distortion of lower symmetry was looked for, except any that an order of spins or orbitals brings, so the crystal may be unstable against one.", "The hull is built from a list of measured and predicted phases of these elements, in the same method. Most of those were relaxed by a learned potential and then loosely by DFT, which in a few left the potential's cell as it was.", "In our tests the cohesive energies of 22 transition metals missed by 0.4 eV per atom on average, and a compound carries its elements' errors in proportion.", "The states at the Fermi level are averaged over about 0.1 eV.", "Our list of phases has no other structure of this formula, so none was compared."], "values": {"formation_energy_eV_per_atom": -0.361, "energy_above_hull_meV_per_atom": 39, "cohesive_energy_eV_per_atom": 4.01, "band_gap_eV": 0.0, "states_at_fermi_level_per_eV_per_atom": 0.59, "unenhanced_sommerfeld_coefficient_mJ_per_K2_per_mol_of_atoms": 1.38, "density_g_per_cm3": 5.06, "volume_Å3_per_atom": 22.04, "magnetic_order": "none", "dimensions_of_bonding": 3, "is_polar": false, "nearest_neighbours_Å": {"Sc–Ag": 3.06, "Y–Al": 3.06}, "neighbours": {"Y": "4 Al at 3.06 Å, 4 Ag at 3.06 Å and 6 Sc at 3.53 Å", "Sc": "4 Ag at 3.06 Å, 4 Al at 3.06 Å and 6 Y at 3.53 Å", "Ag": "4 Sc at 3.06 Å, 4 Y at 3.06 Å and 6 Al at 3.53 Å", "Al": "4 Y at 3.06 Å, 4 Sc at 3.06 Å and 6 Ag at 3.53 Å"}, "lowest_mixture_of_other_formulas": [{"formula": "YAg", "space_group": "Pm-3m", "share_of_atoms": 0.5, "formation_energy_eV_per_atom": -0.323, "structure_is_from": "the Materials Project"}, {"formula": "ScAl", "space_group": "Pbam", "share_of_atoms": 0.5, "formation_energy_eV_per_atom": -0.479, "structure_is_from": "OQMD"}], "energy_above_that_mixture_meV_per_atom": 39}, "structure": {"cell": {"a": 7.065}, "sites": [["Y", "4a", 0, 0, 0], ["Sc", "4b", 0.5, 0.5, 0.5], ["Ag", "4c", 0.25, 0.25, 0.25], ["Al", "4d", 0.75, 0.75, 0.75]], "relaxed_in": "r²SCAN", "before_relaxation": {"source": "a calculated one from the Alexandria database", "space_group": "F-43m", "cell": {"a": 7.088}, "sites": [["Y", "4a", 0, 0, 0], ["Sc", "4b", 0.5, 0.5, 0.5], ["Ag", "4c", 0.25, 0.25, 0.25], ["Al", "4d", 0.75, 0.75, 0.75]]}}, "notes_on_the_results": {"notes": ["The formation energy is relative to hcp Y (ferromagnetic in r²SCAN, unlike the real metal; the moments lower that metal by about 40 meV per Y atom), hcp Sc (ferromagnetic in r²SCAN, unlike the real metal; the moments lower that metal by about 40 meV per Sc atom), fcc Ag and fcc Al.", "No lower state came from starting with parallel or opposed spins."]}, "run_times": {"relaxation_and_ground_state": ["The learned potential PET-MAD, first guess at the structure, which DFT may not use (4 atoms): 14 s on 4 vCPUs (AMD EPYC).", "r²SCAN single point, 9 runs: from 4 s (4 atoms, 7×7×7 k-mesh, light settings) to 16 s (8 atoms, 256 k-points, spin-polarised, light settings) on 4 vCPUs (AMD EPYC), summing to 72 s.", "r²SCAN relaxation, 2 runs (4 atoms): 9 s (432 k-points, 4 steps) and 11 s (13×13×13 k-mesh, 2 steps) on 4 vCPUs (AMD EPYC).", "r²SCAN single point with band energies (4 atoms, 8×8×8 k-mesh, bands at 96 k-points): 9 s on 4 vCPUs (AMD EPYC).", "Together these used 7.7 vCPU-minutes."]}}